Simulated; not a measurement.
{"formula": "Sr2Pt(OH)8", "space_group": "P2_1/c", "property": "point defect", "of": {"defect": "O vacancy", "site": ["O", "4e", 0.4423, 0.7298, 0.4725]}, "method": {"name": "r²SCAN supercell at one k-point, searched from several starting structures in PBEsol, corrected for its size, and set against HSE06's band edges", "program": "VASP 6.6.1, with our DFT code for the band edges and the permittivity, and pydefect 0.10.1 for the correction", "known_error": "Seven anion vacancies' levels were 0.6 eV from measured ones on average; formation energies were 0.5 eV off for Schottky and Frenkel pairs, nearly all in halides, and a like calculation of neutral oxygen vacancies was 0.8 eV off."}, "notes": ["H₂ and O₂ are taken as no richer than at 1000 K and 1 bar, and all else is at 0 K.", "Only the nearest neighbours are listed, so longer bonds may be left out. In such a compound of Pt, HSE06's gap may be too wide as well as too narrow, and the levels' depths err with it. The edges' error also passes into the formation energies of charged states, and of those with a shallow or localised carrier.", "The remaining notes are on the crystal's structure and ground state.", "In our tests on compounds of Rh, Ir, Pd, Pt or Au with oxygen or a halogen, the gap in r²SCAN was typically 30 to 50% narrower than HSE06's, which may itself be too wide."], "caution": "Some of these results are doubtful; see the notes after them.", "values": {"host_band_gap_eV": 4.57, "stable_charges": [0], "further_charges_may_be_stable": true, "transition_levels": [], "formation_energy_with_fermi_level_at_valence_band_top_eV": {"0": 2.55}, "formation_energy_with_fermi_level_in_mid_gap_eV": 2.55, "growth_for_these_energies": {"favours_the_defect": "most", "chemical_potentials_from_elements_at_0_K_eV": {"O": -1.32}, "in_equilibrium_with": ["elemental Pt", "solid Sr(OH)₂·H₂O from the Materials Project"]}, "opposite_growth": {"chemical_potentials_from_elements_at_0_K_eV": {"O": -1.1}, "in_equilibrium_with": ["O₂ gas at 1000 K and 1 bar"], "adds_to_formation_energy_eV": 0.22}}, "structure": {"cell": {"a": 5.973, "b": 11.013, "c": 5.987, "beta": 113.07}, "sites": [["Sr", "4e", 0.2726, 0.1277, 0.6049], ["Pt", "2a", 0, 0, 0], ["O", "4e", 0.0173, 0.1691, 0.8747], ["O", "4e", 0.118, 0.5616, 0.2478], ["O", "4e", 0.3471, 0.0263, 0.2354], ["O", "4e", 0.4423, 0.7298, 0.4725], ["H", "4e", 0.1471, 0.6924, 0.734], ["H", "4e", 0.2398, 0.6253, 0.3354], ["H", "4e", 0.3643, 0.7396, 0.0751], ["H", "4e", 0.4106, 0.0872, 0.1586]], "relaxed_in": "r²SCAN", "starting_structure": "a calculated one from the Materials Project"}, "ground_state": {"method": "r²SCAN", "program": "our DFT code", "energy_above_hull_meV_per_atom": 0, "magnetic_order": "none"}, "notes_on_the_results": {"notes": ["Charges from +2 to 0 were calculated, in a supercell of 114 atoms whose images lie 10.0 Å apart. There, at one mean-value k-point, away from Γ, VASP relaxed six defect structures with PBEsol, and then, with r²SCAN, the best at each charge that the defect held. A relaxation stops, often at its first step in the second functional, once it is predicted to gain under 4 meV more in the first or 8 meV in the second, and that gain is counted. One that runs out of steps may have up to 50 meV left. The size correction (after Kumagai and Oba) uses a static permittivity of 6.8 to 9.0 by axis. Of the four sites that O has, only three were calculated.", "Aligned by the mean electrostatic potential, HSE06's valence-band top lies 1.00 eV below r²SCAN's, and its conduction-band bottom 0.54 eV above r²SCAN's, whose gap is 3.03 eV with the supercell's settings. These values leave out spin–orbit coupling, which narrows the ground state's gap by 0.02 eV. Unless it is said below, a deep level stays put while those edges move, so its depth changes by that edge's shift.", "The defect is neutral at every Fermi level, with no level in the gap.", "At a charge of 0, one H atom nearby moves 1.3 Å, into the empty site, and then has 1 H at 1.47 Å.", "It didn't settle on every site, so a lower one may have been missed. No run was made at a negative charge, since the search stops where PBEsol shows no level of the defect's own for more electrons, so such a state isn't ruled out."]}, "run_times": {"this_property": ["Our DFT code, r²SCAN single point (38 atoms, 24 k-points): 15 s on 4 vCPUs (Intel Xeon).", "Our DFT code, HSE06 single point with band energies (38 atoms, 18 k-points, bands at 4 k-points): 2.6 min on 16 vCPUs (Intel Xeon).", "Our DFT code, r²SCAN single point with band energies (38 atoms, 60 k-points, bands at 4 k-points): 21 s on 16 vCPUs (Intel Xeon).", "Our DFT code, r²SCAN DFPT Γ-point phonons, permittivity and Born charges with their ground state (38 atoms, 24 k-points, further k-points of its own for the field's response): 82 s on 16 vCPUs (Intel Xeon).", "pydefect, finite-size charge corrections, 3 runs: 2 to 3 s each on 4 vCPUs (AMD EPYC), summing to 8 s.", "Its runs, timed or not, include those on the perfect crystal, and any on an element, but not those behind its hull of competing phases."]}}